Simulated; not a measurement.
{"formula": "YSi3N5", "space_group": "P2_12_12_1", "property": "point defect", "of": {"defect": "O on N's site", "site": ["N", "4a", 0.183, 0.7045, 0.6994]}, "method": {"name": "r²SCAN supercell at one k-point, searched from several starting structures in PBEsol, relaxed in VASP, given its energies by single points in our DFT code, corrected for its size, and set against HSE06's band edges", "program": "VASP 6.6.1 for the supercells' structures, with our DFT code for their energies, our DFT code for the band edges and the permittivity, and pydefect 0.10.1 for the correction", "known_error": "Twenty donors' levels were 0.15 eV from measured ones on average, but the seven deeper than 0.1 eV were 0.4 off and the worst 1.4; formation energies were 0.5 eV off for Schottky and Frenkel pairs, nearly all in halides, and a like calculation of neutral oxygen vacancies was 0.8 eV off. All those tests but the oxygen vacancies' had VASP's energies for the supercells, and not our DFT code's. The cells weren't relaxed again in our DFT code, which would usually change the energies only slightly."}, "notes": ["The remaining notes are on the crystal's structure and ground state.", "The gap in r²SCAN is typically 20 to 30% too narrow, by our tests."], "caution": "Some of these results are doubtful; see the notes after them.", "values": {"host_band_gap_eV": 5.14, "stable_charges": [1, -1], "transition_levels": [{"charges": "+1/-1", "above_valence_band_eV": 4.07, "below_conduction_band_eV": 1.08}], "formation_energy_with_fermi_level_at_valence_band_top_eV": {"+1": -1.88, "-1": 6.26}, "formation_energy_with_fermi_level_in_mid_gap_eV": 0.69, "growth_for_these_energies": {"favours_the_defect": "most", "chemical_potentials_from_elements_at_0_K_eV": {"O": -5.58, "N": -2.25}, "in_equilibrium_with": ["the phases into which the crystal would decompose, in its place", "elemental Si", "solid Si₃N₄ from the Materials Project", "solid Y₃Si₆N₁₁ from the Materials Project", "solid Y₃Si₅ON₉ from the Materials Project"]}}, "structure": {"cell": {"a": 4.715, "b": 7.74, "c": 11.158}, "sites": [["Y", "4a", 0.0034, 0.0536, 0.3201], ["Si", "4a", 0.0039, 0.7914, 0.5824], ["Si", "4a", 0.0318, 0.6626, 0.8354], ["Si", "4a", 0.0412, 0.9634, 0.0399], ["N", "4a", 0.0782, 0.8431, 0.9163], ["N", "4a", 0.1812, 0.8819, 0.1693], ["N", "4a", 0.183, 0.7045, 0.6994], ["N", "4a", 0.2048, 0.4782, 0.9002], ["N", "4a", 0.2275, 0.1452, 0.9839]], "relaxed_in": "r²SCAN", "starting_structure": "a guess, made by putting other elements into another crystal's structure, and relaxing or resizing it with learned potentials"}, "ground_state": {"method": "r²SCAN", "program": "our DFT code", "energy_above_hull_meV_per_atom": 31, "magnetic_order": "none"}, "notes_on_the_results": {"notes": ["Charges from +1 to −1 were calculated, in a supercell of 72 atoms whose images lie 9.1 Å apart. There, at one mean-value k-point, away from Γ, VASP relaxed 13 defect structures with PBEsol, and then, with r²SCAN, the best at each charge that the defect held. A relaxation stops, often at its first step in the second functional, once it is predicted to gain under 4 meV more in the first or 8 meV in the second, and that gain is counted. One that runs out of steps may have up to 50 meV left. The size correction (after Kumagai and Oba) uses a static permittivity of 12.4 to 17.3 by axis. Of three sites it is on the one that is lowest at a charge of +1, by 0.15 and 0.93 eV in PBEsol. Its other charges were started only there, and on another site its levels may differ. Of the five sites that N has, only three were calculated.", "Aligned by the mean electrostatic potential, HSE06's valence-band top lies 0.61 eV below r²SCAN's, and its conduction-band bottom 0.21 eV above r²SCAN's, whose gap is 4.33 eV with the supercell's settings. Unless it is said below, a deep level stays put while those edges move, so its depth changes by that edge's shift.", "The formation energies and levels are from single points in our DFT code with r²SCAN, at the same k-point, on the structures that VASP relaxed: the perfect cell's and the defect's at charges of +1, 0 and −1, and also as the trapped electron distorts it. The elements' energies are our DFT code's too, as the chemical potentials are. The structures, the spins, the orbitals that decide which states count and the relaxation that follows a capture are VASP's. So are r²SCAN's own gap and band edges above.", "The level (+1/−1) takes more than one electron at once (negative U), and there the charge 0 lies 0.33 eV higher with its electron self-trapped (and its self-interaction taken out).", "At a charge of +1, it has 2 Si at 1.69 Å and 1 Y at 2.71 Å, where N had 2 Si at 1.70 Å and 1 Y at 2.51 Å. At a charge of −1, it has 2 Si at 1.66 to 1.99 Å and 1 Y at 2.32 Å, where N had 2 Si at 1.70 Å and 1 Y at 2.51 Å, and lies 0.4 Å off the site, and one N atom has moved 0.9 Å away from the defect's site.", "These energies put the crystal 31 meV per atom above its competing phases of other formulas, so it is taken as level with them, which narrows the chemical potentials' range or fixes them.", "The following capture's numbers are only for information, and aren't settled, since one of its two states is never stable. At a charge of 0 the defect can capture a hole from the valence-band top, which frees 4.40 eV. The atoms then move, by 2.8 amu^½ Å in mass-weighted distance, and give 1.22 eV to phonons, so the emission peaks at 3.18 eV. Of that relaxation, 0.22 eV is the correction for the cell's size, mostly for the ions' polarisation beyond it. The motion and its forces are only those within the cell. By the forces that set off that motion, the phonons' mean energy is 65 meV, and so the Huang–Rhys factor is 19. That makes the band 0.66 eV wide at half its height in the cold, and 0.72 eV at 300 K. The two states' parabolas cross 2.1 eV up, which is the classical barrier to capture without light. Any error in HSE06's gap passes into these energies. This capture is at the level (+1/0), 4.40 eV above the valence-band top and 0.75 eV below the conduction-band bottom. That isn't among the levels above, since the state at a charge of 0 misses being stable by 0.33 eV where it comes nearest. In that state the electron traps itself. 54% of its orbital is on one Y, with 10% on one N and 7% on one Si nearby. The Y's 8 bonds to N, of 2.31 to 3.14 Å, change by between −0.06 and +0.26 Å, and its bond to O, of 3.07 Å, lengthens by 0.16 Å.", "With the Fermi level at the valence-band top, the formation energy is 2.52 eV at a charge of 0. By these runs that charge is never stable.", "N₂ and O₂ are taken as no richer than at 1000 K and 1 bar, and all else is at 0 K. With the Fermi level less than 1.88 eV above the valence-band top its energy is below zero, so it would form until it had pushed the Fermi level back.", "Only the nearest neighbours are listed, so longer bonds may be left out. HSE06 often makes so wide a gap too narrow, by a few tenths of an eV or, in the widest, by over 2 eV, so levels may lie further from one edge or both than is given, and one just inside the true gap may be missed. The edges' error also passes into the formation energies of charged states, and of those with a shallow or localised carrier."]}, "run_times": {"this_property": ["Our DFT code, r²SCAN single point (36 atoms, 30 k-points): 22 s on 4 vCPUs (AMD EPYC).", "Our DFT code, HSE06 single point with band energies (36 atoms, 18 k-points, bands at 6 k-points): 3.4 min on 16 vCPUs (AMD EPYC).", "Our DFT code, r²SCAN single point with band energies (36 atoms, 72 k-points, bands at 4 k-points): 16 s on 16 vCPUs (AMD EPYC).", "Our DFT code, r²SCAN DFPT Γ-point phonons, permittivity and Born charges with their ground state (36 atoms, 30 k-points, further k-points of its own for the field's response): 2.4 min on 16 vCPUs (AMD EPYC).", "pydefect, finite-size charge corrections, 19 runs: 2 to 5 s each on 4 vCPUs, summing to 48 s.", "Our DFT code, r²SCAN single point, 5 runs (72 atoms, 1 k-point): from 32 s (charged cell) to 70 s (spin-polarised) on 4 vCPUs (Intel Xeon), summing to 3.7 min.", "Our DFT code, r²SCAN single point with band energies (36 atoms, 72 k-points, bands at 12 k-points): 1.9 min on 4 vCPUs (Intel Xeon).", "Its runs, timed or not, include those on the perfect crystal, and any on an element, but not those behind its hull of competing phases."]}}